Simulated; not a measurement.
{"material": "amorphous Sb₁₆Se₄₉S₃₀Te₅", "family": "selector and phase-change alloys", "design": {"base": "Se", "second": "Sb", "second_percent": 16, "third": "S", "third_percent": 30, "fourth": "Te", "fourth_percent": 5}, "nominal_atomic_percent": {"S": 30.0, "Sb": 16.0, "Se": 49.0, "Te": 5.0}, "method": "One cell of this glass. A learned potential (a NEP) made a melt of about 100 atoms at 1400 K. The DFT code then cooled it on r²SCAN+rVV10's own forces, from 1200 to 300 K at 14 K/ps under 0.3 GPa, at Γ, with large-core PAW datasets, a cutoff of 300 eV, a smearing of 0.15 eV, steps of 7 fs and a loose convergence of the electrons. It then relaxed the atoms and the volume at 0 K, with its usual datasets. One cell's values scatter about the glass's. The load was chosen to bring six trial glasses near their measured densities when a learned potential cooled them. So fast a quench leaves more disorder than a real glass has, and the composition may really crystallise or unmix. The DFT code calculated the cells in r²SCAN+rVV10 at Γ, without spin. A cell counts as relaxed if no force is over 0.15 eV/Å. A learned potential proposes how the ions follow a strain or a field, and directions in which it slides are pinned. That can leave one cell's modulus a fifth too high. The moduli are Voigt's averages, an upper bound. Neighbours are counted within 0.4 Å of the sum of their covalent radii but not across four-membered rings, and their means are over the atoms. The mean bond length averages each kind of bond's median. The formation energy is from the elements' crystals, in the same build and at the same cutoff but on their own k-meshes, with no correction. The electrons' responses are plain r²SCAN's. ε∞ and the Born charges are by perturbation theory, on a shifted 2×2×2 mesh. The spectrum is the DFT code's, of independent electrons on a 2×2×2 mesh, with the empty bands raised by HSE06's shift. Tauc's line is fitted where α is 100,000 to 400,000 per cm. The index is at 1550 nm, from that spectrum alone. The index leaves out the defects' absorption, below the Tauc gap or under 0.25 eV in r²SCAN. From that cut up to the foot of the range of Tauc's fit, or to 0.2 eV above the cut if that is higher, ε₂ is capped by a curve of Tauc's form, (1 − cut/E)², which is scaled to meet the spectrum there, so that ε₂ falls to zero with no step. That shape is a choice. The cut, and the share of ε₂ that the cap keeps, are the whole glass's. A nearly gapless cell's index can be a fifth from the others'. In plain r²SCAN this cell's gap is 0.77 eV at Γ, but 0.69 eV on the spectrum's mesh, so a gap at Γ overstates its band gap.", "check_against_measurements": "None of these values has been checked against measurements.", "atoms_in_the_cell": {"S": 30, "Sb": 16, "Se": 49, "Te": 5}, "density_g_per_cm3": 4.149, "youngs_modulus_gpa": null, "mean_coordination": 2.16, "mean_bond_length_angstrom": 2.42, "formation_energy_ev_per_atom": -0.014, "static_dielectric_constant": 12.299, "refractive_index": 2.765, "tauc_gap_ev": 1.422, "bulk_modulus_gpa": null, "shear_modulus_gpa": null, "electronic_dielectric_constant": 7.974, "hse06_gap_between_levels_at_gamma_ev": 1.1, "failures": [], "structure_relaxed_by_dft": {"cubic_cell_side_angstrom": 14.373, "positions_angstrom": {"S": [[1.969, 8.331, 11.16], [13.384, 9.846, 13.201], [9.239, 7.569, 5.637], [10.88, 3.337, 1.997], [2.584, 12.399, 2.983], [6.054, 3.905, 6.194], [10.118, 1.195, 8.066], [4.269, 7.479, 5.68], [0.703, 13.229, 2.792], [12.75, 0.997, 0.973], [8.565, 13.465, 11.751], [10.814, 0.87, 9.994], [12.242, 11.065, 11.967], [14.044, 11.877, 5.551], [3.202, 5.937, 8.333], [10.376, 4.304, 9.159], [14.068, 2.082, 8.439], [12.732, 10.129, 2.912], [10.257, 13.375, 10.61], [7.817, 8.609, 6.657], [5.237, 13.539, 12.372], [1.935, 4.863, 3.673], [6.74, 8.499, 0.139], [12.068, 11.378, 8.318], [13.846, 2.431, 4.745], [7.726, 7.454, 10.852], [10.356, 5.573, 13.661], [6.893, 6.06, 3.715], [13.151, 8.303, 9.814], [12.909, 4.998, 11.307]], "Sb": [[12.586, 3.109, 6.724], [4.933, 1.109, 10.863], [2.802, 9.036, 2.844], [4.573, 8.017, 8.068], [8.774, 6.576, 2.171], [1.787, 1.52, 12.376], [13.729, 10.707, 10.003], [4.379, 8.57, 13.688], [3.675, 13.155, 0.884], [11.953, 3.713, 13.151], [3.657, 11.933, 11.357], [7.348, 6.027, 12.911], [11.342, 6.872, 11.732], [2.516, 5.155, 13.615], [1.669, 3.235, 5.479], [7.506, 10.504, 13.306]], "Se": [[3.805, 6.804, 1.675], [9.179, 10.594, 1.039], [7.406, 3.776, 11.519], [11.894, 6.532, 6.529], [11.389, 13.852, 4.84], [6.235, 0.374, 3.036], [9.631, 8.576, 3.703], [2.343, 11.589, 13.639], [0.823, 7.405, 9.528], [7.189, 12.709, 2.377], [9.321, 1.847, 2.506], [3.344, 2.682, 0.932], [6.223, 0.119, 8.807], [4.689, 6.366, 12.303], [2.887, 10.052, 8.115], [6.222, 0.503, 5.377], [2.046, 3.875, 11.367], [7.718, 4.3, 4.886], [4.77, 11.229, 7.298], [9.129, 14.096, 13.847], [5.401, 11.327, 1.568], [13.795, 5.368, 7.266], [4.803, 9.285, 4.485], [9.838, 1.254, 4.712], [8.771, 2.936, 8.219], [13.195, 10.231, 6.779], [3.0, 1.416, 4.158], [13.754, 8.161, 2.997], [8.919, 10.208, 7.718], [0.319, 2.071, 1.239], [1.092, 8.277, 4.61], [3.914, 0.159, 5.908], [5.23, 9.826, 11.478], [10.378, 6.32, 8.406], [6.575, 5.299, 7.925], [13.193, 14.096, 13.576], [9.035, 9.065, 11.626], [13.626, 1.242, 11.825], [8.467, 12.056, 6.351], [4.825, 4.718, 9.34], [12.143, 8.131, 13.883], [10.618, 5.095, 3.305], [6.057, 12.179, 9.122], [13.498, 14.314, 8.327], [6.785, 4.222, 1.112], [9.992, 11.995, 4.548], [2.546, 0.481, 10.075], [1.246, 7.478, 13.065], [10.521, 12.401, 0.298]], "Te": [[1.037, 13.113, 7.093], [13.989, 4.519, 0.685], [4.165, 4.27, 2.649], [6.873, 2.456, 13.685], [13.969, 11.545, 1.387]]}}, "notes_on_the_results": {"why_null": "Values of youngs_modulus_gpa, bulk_modulus_gpa and shear_modulus_gpa that aren't known to be sound are left out."}, "run_times": ["melt and quench on a learned NEP in LAMMPS, and an anneal on PET-MAD-S 1.6, of which only 4 hot melts are used here, 6 runs (100 atoms): 827 to 1,364 s each on 4 vCPUs (AMD EPYC, Intel Xeon).", "r²SCAN+rVV10 dynamics in the DFT code, for one of a quench's four stages, 16 runs (100 atoms): 258 to 450 s each on one H100.", "r²SCAN+rVV10 relaxation, 4 runs (100 atoms): 101 to 176 s each on 8 vCPUs (AMD EPYC).", "r²SCAN optical spectrum and HSE06 levels in the DFT code, 4 runs (100 atoms): 99 to 304 s each on 16 vCPUs (AMD EPYC, Intel Xeon).", "r²SCAN+rVV10 elastic constants in the DFT code, with the ions' moves proposed by the learned potential PET-MAD-S 1.6, 4 runs (100 atoms): 362 to 584 s each on 16 vCPUs (AMD EPYC, Intel Xeon).", "r²SCAN response to a field in the DFT code, 4 runs (100 atoms): 19 to 26 s each on one H100.", "r²SCAN+rVV10 force constants in the DFT code, along moves proposed by the learned potential PET-MAD-S 1.6, 4 runs (100 atoms): 187 to 525 s each on 16 vCPUs (AMD EPYC, Intel Xeon)."]}